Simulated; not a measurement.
{"title": "Diffusion of K through TiB₂, by Ti vacancies", "series": ["Guests in TiB₂, on the Ti site", "K in conducting borides, oxides and phosphides, on a metal's site"], "method": "Plane-wave PAW DFT in our DFT code, in a neutral periodic cell of the ideal crystal, of fixed size, at 0 K, with no zero-point energy or spin–orbit coupling. The learned potential PET-OMat-S 1.0 proposed starting structures, and gives none of the values. r²SCAN relaxed them with quicker settings: a 2×2×2 k-mesh, a smearing of 0.2 eV, coarser grids, larger cores for a host's late metals, and plane waves that fade out around 390 eV. r²SCAN's energies are single points at those structures, on a 6×6×5 mesh (interpolated from a coarser one) with that cutoff at 390 eV and a search for lower electronic and magnetic states, and are extrapolated from a smearing of 0.1 eV to none. PBEsol, RPBE and optB86b-vdW gave single points on the coarse mesh, with spin only where r²SCAN has moments and with those structures stretched to each one's own lattice, and take r²SCAN's correction for the mesh.", "search": "The potential found 11 forms and tried 83 paths between them. r²SCAN then made 23 relaxations, screened the saddles that could matter by single points, and made 13 climbing-image elastic bands, from bent starts. No saddle's vibrations were calculated. The search allows one vacancy, within 5.5 Å of the guest, and at most one host atom on a wrong site, so it leaves out clusters of vacancies. This is diffusion through the perfect lattice, while in a real film grain boundaries are often much faster.", "definitions": "The migration barrier is the highest saddle of the lowest path found on which the guest can travel without end, over the defect's lowest form. The pair has to travel as a whole, so the vacancy must also get round the guest, or leave it and come back. A binding energy is positive where the two attract. The activation energies are the highest saddle over the lone guest on its site, with and without the cost of making the vacancy, and hold at low temperature while few guests are paired. But where a vacancy costs less than the binding energy, most guests on these sites are paired in equilibrium, so the one with equilibrium vacancies counts from the pair, and equals the migration barrier. Clusters aren't allowed for. A guest that prefers another sort of site has to pay that difference too. A removed host atom goes to a reservoir at either of two limits. Each is where the host meets that pure element (hexagonal close-packed Ti; α-rhombohedral B) or, if that comes first, where the other element's vacancies cost nothing. Each method has its own limits, which are named as in r²SCAN. These are outer bounds, which ignore antisites, the host's other compounds and any that the guest would form. A relaxation volume is by how much the defect would swell the crystal at a fixed shape (which the bulk modulus also assumes), and directions are on the conventional cell's three axes.", "known_errors": "Against measurements, the main method's activation energies with equilibrium vacancies, taken at a pure element's chemical potential or midway between the two and not at these records' narrower limits, were 51% off on average (2.25 eV, and at worst 101% too high, for Mo in MoSi₂) for 10 cases in TiC, ZrC, NbC, NiAl, MoSi₂, TiSi₂, CoSi₂ and TiN, and 9 were too high. That misses our mark for the values. The other functionals erred alike. The cell's size and the search's limits explain a part. The rest, which wasn't tested, is probably that real samples are off stoichiometry, and diffuse by clusters of defects or along boundaries. So diffusion in a real film may be many decades faster. The barrier wasn't checked apart from the other terms. In tests, a final mesh 1.6 times as dense moved 9 barriers by 0.01 eV on average (0.4% of their size, and 0.03 eV at most), and 21 vacancies' formation energies by 0.03 eV on average (1.4% of their size, and 0.13 eV at most). Cells of twice the size moved 14 barriers by 0.09 eV on average (3.0% of their size, and 0.39 eV at most), and 12 vacancies' formation energies by 0.07 eV on average (2.3% of their size, and 0.29 eV at most). VASP in our DFT code's place moved 7 barriers by 0.01 eV on average (0.3% of their size, and 0.02 eV at most), and 4 vacancies' formation energies by 0.01 eV on average (0.3% of their size, and 0.02 eV at most). The search can miss a lower path or form. Of 53 routes that a test searched again, twice as hard and with other potentials, 4 ended with a saddle or a resting form over 0.1 eV lower, and 2 with one that much higher, by up to 23% of the barrier. Binding energies are less sure in proportion. The denser mesh moved 7 of them by 0.03 eV on average (9% of their size, and 0.06 eV at most), and the larger cells moved 10 by 0.04 eV (10%, and 0.14 eV at most).", "doubts": ["Some of these results are doubtful; see the notes after them."], "host": {"name": "TiB₂", "structure": "AlB₂ type", "space_group": "P6/mmm (191)", "r²SCAN lattice constants, Å": [3.025, 3.025, 3.222], "r²SCAN bulk modulus, GPa": 263, "supercell": "192 sites, at least 12.1 Å from their images", "formation energy, eV per atom": {"r²SCAN": -1.12, "PBEsol": -1.13, "RPBE": -1.04, "optB86b-vdW": -1.1}, "r²SCAN mean Bader charges, e": {"Ti": 1.54, "B": -0.77}, "r²SCAN chemical potentials, in eV from the pure elements'": {"Ti-rich": {"Ti": 0.0, "B": -1.68}, "B-rich": {"Ti": -3.36, "B": 0.0}}}, "values": {"migration barrier, eV": {"r²SCAN": 5.17, "PBEsol": 5.24, "RPBE": 5.0, "optB86b-vdW": 5.09}, "vacancy's formation energy, eV": {"against pure Ti": {"r²SCAN": 5.19, "PBEsol": 5.6, "RPBE": 4.92, "optB86b-vdW": 5.27}, "Ti-rich": {"r²SCAN": 5.19, "PBEsol": 5.6, "RPBE": 4.92, "optB86b-vdW": 5.27}, "B-rich": {"r²SCAN": 1.82, "PBEsol": 2.21, "RPBE": 1.81, "optB86b-vdW": 1.98}}, "activation energy with equilibrium vacancies, eV": {"Ti-rich": {"r²SCAN": 10.56, "PBEsol": 11.02, "RPBE": 10.07, "optB86b-vdW": 10.54}, "B-rich": {"r²SCAN": 7.19, "PBEsol": 7.63, "RPBE": 6.96, "optB86b-vdW": 7.25}}, "binding energy of the lowest pair, eV": {"r²SCAN": -0.2, "PBEsol": -0.18, "RPBE": -0.14, "optB86b-vdW": -0.18}, "activation energy at a fixed concentration of vacancies, eV": {"r²SCAN": 5.37, "PBEsol": 5.42, "RPBE": 5.15, "optB86b-vdW": 5.27}, "r²SCAN binding energy of a pair 5.24 Å apart, partly with the quicker settings, eV": -0.45, "the path's highest hop that moves the guest": {"in which": "the guest moves 2.57 Å", "its top over the lowest pair, eV": {"r²SCAN": 1.43, "PBEsol": 1.43, "RPBE": 1.4, "optB86b-vdW": 1.43}}, "directions": "That barrier is for travel within the (0 0 1) plane or any equivalent. A vacancy that goes further than 5.5 Å from the guest wasn't tried, and might open more directions at that barrier.", "migration barrier in all three dimensions (an upper bound), eV": {"r²SCAN": 8.67, "PBEsol": 8.09, "RPBE": 8.2, "optB86b-vdW": 8.33}, "agreement": "r²SCAN, PBEsol, RPBE and optB86b-vdW put the migration barrier from 5.00 to 5.24 eV, a spread of 5% of r²SCAN's value."}, "rates": {"about": "Each is log₁₀ of a rate in s⁻¹, as ν exp(−E/kT) with that functional's energy. ν is 7.4 THz, the frequency in a sine-shaped well of the limiting hop's r²SCAN height, length and mass. That leaves out the entropy and the number of equivalent hops, which can add two or more decades, and an error of 0.1 eV is 0.75 decades at 400 °C.", "one pair's passages over the highest saddle": {"100 °C": {"r²SCAN": -56.9, "PBEsol": -57.9, "RPBE": -54.7, "optB86b-vdW": -55.9}, "400 °C": {"r²SCAN": -25.8, "PBEsol": -26.4, "RPBE": -24.6, "optB86b-vdW": -25.2}, "800 °C": {"r²SCAN": -11.4, "PBEsol": -11.7, "RPBE": -10.6, "optB86b-vdW": -11.0}}}, "the lowest form, in r²SCAN": {"form": "The guest is on a site of Ti, 0.23 Å from its centre. Empty site: Ti (2.8 Å from the guest).", "guest's nearest atoms' distances, Å": {"B": [2.42, 2.42, 2.42, 2.42, 2.48, 2.48, 2.48, 2.48, 2.57, 2.57, 2.57, 2.57], "Ti": [2.95, 2.95, 3.14]}, "guest's Bader charge, e": 0.51, "guest's Bader volume, Å³": 11.4, "guest's moment, μB": 0.0, "relaxation volume, Å³": 10.1, "atoms around the guest (x y z from it, Å)": "B 1.31 0.91 1.82; B 1.31 0.91 -1.82; B 1.31 -0.91 1.82; B 1.31 -0.91 -1.82; B -0.22 -1.78 1.71; B -0.22 -1.78 -1.71; B -0.22 1.78 -1.71; B -0.22 1.78 1.71; B -1.74 -0.88 -1.67; B -1.74 -0.88 1.67; B -1.74 0.88 -1.67; B -1.74 0.88 1.67; Ti 1.29 -2.65 0.00; Ti 1.29 2.65 0.00; Ti -1.73 2.62 0.00; Ti -1.73 -2.62 0.00; Ti -3.23 0.00 0.00; Ti -0.22 0.00 -3.27; Ti -0.23 0.00 3.27"}, "the highest saddle, in r²SCAN": {"on a hop in which": "an atom of Ti moves 3.07 Å", "that atom's nearest atoms' distances, Å": {"B": [2.07, 2.07, 2.16, 2.16], "K": [2.28]}, "guest's nearest atoms' distances, Å": {"Ti": [2.28], "B": [2.47, 2.47, 2.47, 2.47, 2.47, 2.47, 2.47, 2.47, 2.48, 2.48, 2.63, 2.63]}, "guest's Bader charge, e": 0.43, "guest's Bader volume, Å³": 10.7, "guest's moment, μB": 0.0, "relaxation volume, Å³": 14.2, "atoms around the guest (x y z from it, Å)": "Ti 1.97 1.14 0.00; B -0.02 -1.78 1.71; B -0.02 -1.78 -1.71; B -1.55 0.88 1.71; B -1.55 0.88 -1.71; B 1.53 -0.88 1.74; B 0.00 1.76 1.74; B 1.53 -0.88 -1.74; B 0.00 1.76 -1.74; B -1.56 -0.90 -1.70; B -1.56 -0.90 1.70; B 1.49 0.86 -1.99; B 1.49 0.86 1.99; Ti -1.51 2.61 0.00; Ti 1.50 -2.62 0.00; Ti -3.05 -0.01 0.00; Ti -1.54 -2.64 0.00; Ti -0.05 -0.03 -3.30; Ti -0.05 -0.03 3.30"}, "path": {"about": "Energies here are r²SCAN's with the quicker settings, over form A, which is the lowest with the final ones. These hops can be repeated without end, and each round advances the guest by 1.51 Å along [1 1 0] on average.", "forms": {"A": {"energy, eV": 0.0, "form": "The guest is on a site of Ti, 0.23 Å from its centre. Empty site: Ti (2.8 Å from the guest)."}}, "hops": [{"from": "A", "to": "A", "in which": "an atom of Ti moves 3.07 Å", "top, eV": 5.15}, {"from": "A", "to": "A", "in which": "the guest moves 2.57 Å", "top, eV": 1.46}]}, "notes_on_the_results": {"doubts": ["In r²SCAN the guest and a vacancy on the Ti sites still repel by 0.45 eV when 5.24 Å apart. If that comes from the cell's size, that site's solution, binding and activation energies are off by up to as much."]}, "run_times": ["r²SCAN relaxation of the perfect supercell, in our DFT code (192 atoms): 76 s on 16 vCPUs (AMD EPYC).", "r²SCAN single points at the full cutoff, on the fine mesh with a search for lower electronic states, and on the coarse mesh, in our DFT code, 2 runs (191 to 192 atoms): 804 to 831 s each on 16 vCPUs (AMD EPYC, Intel Xeon).", "single points in PBEsol, RPBE, optB86b-vdW, in our DFT code, 2 runs (191 to 192 atoms): 163 to 170 s each on 8 vCPUs (AMD EPYC).", "relaxations of a reference crystal or molecule in each functional, in our DFT code, 8 runs (2 to 36 atoms): 6 to 49 s each on 8 vCPUs (AMD EPYC).", "a search for forms and paths with the learned potential PET-OMat-S 1.0, which only proposes structures (191 atoms): 1,486 s on 8 vCPUs (Intel Xeon).", "a stretch of the search for the lowest path, which is many r²SCAN relaxations and elastic bands, in our DFT code (191 atoms): 322 s on one H100.", "r²SCAN single points at the full cutoff, on the fine mesh with a search for lower electronic states, and on the coarse mesh, in our DFT code, 5 runs (191 to 192 atoms): 29 to 34 s each on one H100.", "single points in PBEsol, RPBE, optB86b-vdW, in our DFT code, 2 runs (191 to 192 atoms): 10 to 37 s each on one H100.", "a search for single sites' forms with the learned potential PET-OMat-S 1.0, which only proposes structures, 2 runs (191 to 192 atoms): 93 to 612 s each on 4 vCPUs (AMD EPYC).", "r²SCAN relaxations of one site, in our DFT code, 2 runs (191 to 192 atoms): 74 to 119 s each on 8 vCPUs (AMD EPYC, AMD EPYC 9755)."]}